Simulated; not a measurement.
{"formula": "LaY2Cu4Ga2", "space_group": "C2/m", "property": "electric field gradients and quadrupole couplings", "method": {"name": "r²SCAN", "program": "dft", "known_error": "In our tests on 74 crystals, 83 quadrupole couplings of various elements lay typically 10% from the measured ones, and within 25% four times in five, though small ones can be far off."}, "notes": ["The gradients are for atoms at rest. Vzz is the tensor's principal value of largest size. A coupling is the size of eQVzz/h, for the isotope's tabulated quadrupole moment Q (Stone, IAEA, INDC(NDS)-0833, 2021). A site's number counts its element's sites in the structure's order."], "caution": "Some of these results are doubtful; see the notes after them.", "values": {"sites": {"La": {"Vzz_1e21_V_per_m2": -8.2, "asymmetry": 0.28, "isotope": "139La", "quadrupole_coupling_size_MHz": 40.8, "highest_NQR_line_MHz": 8.68}, "Y": {"Vzz_1e21_V_per_m2": 2.28, "asymmetry": 0.78}, "Cu1": {"Vzz_1e21_V_per_m2": 5.43, "asymmetry": 0.14, "Vzz_axis": "at 84° to its shortest bond (to Ga)", "isotope": "63Cu", "quadrupole_coupling_size_MHz": 28.9, "highest_NQR_line_MHz": 14.5}, "Cu2": {"Vzz_1e21_V_per_m2": 6.1, "asymmetry": 0.31, "Vzz_axis": "at 80° to its shortest bond (to Ga)", "isotope": "63Cu", "quadrupole_coupling_size_MHz": 32.4, "highest_NQR_line_MHz": 16.5}, "Ga": {"Vzz_1e21_V_per_m2": 2.42, "asymmetry": 0.24, "isotope": "69Ga", "quadrupole_coupling_size_MHz": 10.0, "highest_NQR_line_MHz": 5.06}}}, "structure": {"cell": {"a": 10.276, "b": 4.168, "c": 8.305, "beta": 99.87}, "sites": [["La", "2a", 0, 0, 0], ["Y", "4i", 0.3762, 0, 0.6183], ["Cu", "4i", 0.084, 0, 0.6319], ["Cu", "4i", 0.27, 0, 0.9205], ["Ga", "4i", 0.3149, 0, 0.2335]], "relaxed_in": "r²SCAN", "starting_structure": "a calculated one from the Open Quantum Materials Database"}, "ground_state": {"method": "r²SCAN", "program": "dft", "energy_above_hull_meV_per_atom": 51, "magnetic_order": "none"}, "notes_on_the_results": {"notes": ["By Löwdin's projections, Cu1's d orbitals hold 9.70 electrons, and dxy + dx²−y² − (dxz + dyz)/2 − dz² is 0.00, with z along the axis of Vzz; Cu2's d orbitals hold 9.70 electrons, and dxy + dx²−y² − (dxz + dyz)/2 − dz² is −0.01, with z along the axis of Vzz. These counts move charge from anions to cations, so they compare only between sites with like neighbours, and to about 0.03 electron. A positive imbalance makes Vzz more positive, but uneven p orbitals, which aren't counted, often outweigh it.", "At La, Y and Ga, a coarser mesh of k-points may change the gradient by up to a quarter, or by 0.04 × 10²¹ V/m² where it is small."]}, "run_times": {"this_property": ["r²SCAN single point with electric field gradients, 2 runs (9 atoms): 34 s (1,176 k-points) and 63 s (2,400 k-points) on 16 vCPUs (AMD EPYC).", "r²SCAN single point (9 atoms, 480 k-points): 18 s on 16 vCPUs (AMD EPYC).", "Together these used 31 vCPU-minutes."]}}